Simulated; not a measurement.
{"formula": "Cu2CdSiTe4", "space_group": "I-42m", "property": "pair of antisites", "of": {"defect": "Cd and Cu on each other's sites", "charge": 0}, "method": {"name": "r²SCAN+rVV10 supercell, relaxed in a fixed cell", "program": "dft", "known_error": "It wasn't checked against measurement; in seven tests a larger cell changed it by up to 0.34 eV, and may change it by more where the two atoms aren't neighbours or leave their sites."}, "notes": ["Two nearby atoms of unlike elements, from among Cd, Cu, Si and Te, were exchanged in a supercell of 64 atoms that repeats every 12.2 Å, and all atoms were relaxed in the fixed cell.", "Only the neutral defect was calculated, though in a crystal with a gap a charged one may cost less.", "The values leave out spin–orbit coupling.", "The remaining notes are on the crystal's structure and ground state.", "r²SCAN+rVV10 puts Cu's and Ag's filled d levels too high, so such a compound's gap is typically 0.6 to 1.1 eV too narrow, and can close.", "With spin–orbit coupling a gap in r²SCAN+rVV10 is usually too narrow, so it needn't be nearer the real one than the gap without."], "values": {"energy_to_exchange_two_nearby_atoms_eV": 0.32}, "structure": {"cell": {"a": 6.116, "c": 11.785}, "sites": [["Cu", "4d", 0, 0.5, 0.25], ["Cd", "2a", 0, 0, 0], ["Si", "2b", 0, 0, 0.5], ["Te", "8i", 0.2299, 0.2299, 0.3652]], "relaxed_in": "r²SCAN+rVV10", "starting_structure": "a calculated one from the Materials Project"}, "ground_state": {"method": "r²SCAN+rVV10", "program": "dft", "energy_above_hull_meV_per_atom": 8, "magnetic_order": "none"}, "notes_on_the_results": {"notes": ["The cheapest pair that stays exchanged is Cd–Cu (4.25 Å), whose exchange takes 0.32 eV.", "The mean distance to the atoms that were nearest to each site goes from 2.83 to 2.60 Å with Cu on Cd's site (4 Te) and from 2.56 to 2.79 Å with Cd on Cu's site (4 Te).", "The crystal's gap in r²SCAN+rVV10 is 0.75 eV, and the swap leaves no level deep in it, and no free electrons or holes.", "A learned potential (PET-OMat) gave DFT its first guesses, and found no other low minimum by pushing the atoms around this pair, leaving aside any in which it goes back. Also relaxed: Cu–Te (4.87 Å), 3.65 eV higher; Cu–Te (5.03 Å), 4.40 eV higher. Cu–Te (2.56 Å) doesn't count, since on relaxing one of the two atoms goes back to its own site. Further pairs were relaxed only with that potential, which puts Cd–Si (4.32 Å), Cu–Si (4.25 Å), Si–Te (2.55 Å) and 2 more higher, though it can misrank them."]}, "run_times": {"this_property": ["The learned potential PET-OMat, relaxations of a supercell with an antisite pair, 2 runs (64 atoms): 45 s (6 defect positions) and 54 s (3 defect positions) on 16 vCPUs.", "r²SCAN+rVV10 relaxation in a fixed cell, 5 runs (64 atoms, 9 k-points): from 60 s (4 steps) to 5.5 min (17 steps) on 16 vCPUs, summing to 11 min.", "r²SCAN+rVV10 relaxation in a fixed cell (64 atoms, 9 k-points, 17 steps): 12 s on one H100 GPU.", "r²SCAN+rVV10 single point, 6 runs (64 atoms): from 80 s to 3.7 min (both of those: 9 k-points, spin-polarised) on 16 vCPUs, summing to 12 min.", "r²SCAN+rVV10 single point (8 atoms, 72 k-points): 16 s on 4 vCPUs (Intel Xeon Platinum 8259CL).", "r²SCAN+rVV10 single point, 4 runs (64 atoms): from 6 s (9 k-points, spin-polarised) to 7 s (3×3×3 k-mesh) on one H100 GPU, summing to 26 s.", "Together these used 6.7 vCPU-hours and 37 s of an H100.", "Its runs, timed or not, include those on the perfect crystal."]}}